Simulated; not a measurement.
{"formula": "Ca4AuSn3", "space_group": "P4/mmm", "property": "electric field gradients and quadrupole couplings", "method": {"name": "r²SCAN", "program": "dft", "known_error": "These runs use's own PAW data, which differ from the ground state's."}, "notes": ["The gradients are for atoms at rest. Vzz is the tensor's principal value of largest size. A coupling is the size of eQVzz/h, for the isotope's tabulated quadrupole moment Q (Stone, IAEA, INDC(NDS)-0833, 2021). A site's number counts its element's sites in the structure's order.", "Spin–orbit coupling is left out, which can move the gradients at and beside Au and Sn. In our tests it moved some heavy elements' by next to nothing, and Bi's in Bi₂Se₃ by over half."], "caution": "Some of these results are doubtful; see the notes after them.", "values": {"sites": {"Ca1": {"Vzz_1e21_V_per_m2": -0.64, "asymmetry": 0.0, "isotope": "43Ca", "quadrupole_coupling_size_MHz": 0.635, "highest_NQR_line_MHz": 0.136}, "Ca2": {"Vzz_1e21_V_per_m2": -0.92, "asymmetry": 0.0, "isotope": "43Ca", "quadrupole_coupling_size_MHz": 0.91, "highest_NQR_line_MHz": 0.195}, "Au": {"Vzz_1e21_V_per_m2": 13.3, "asymmetry": 0.0, "Vzz_axis": "along c", "isotope": "197Au", "quadrupole_coupling_size_MHz": 176, "highest_NQR_line_MHz": 88.0}, "Sn1": {"Vzz_1e21_V_per_m2": -23.2, "asymmetry": 0.0}, "Sn2": {"Vzz_1e21_V_per_m2": -23.6, "asymmetry": 0.0}}}, "structure": {"cell": {"a": 3.552, "c": 16.997}, "sites": [["Ca", "2g", 0, 0, 0.108], ["Ca", "2g", 0, 0, 0.3671], ["Au", "1c", 0.5, 0.5, 0], ["Sn", "1d", 0.5, 0.5, 0.5], ["Sn", "2h", 0.5, 0.5, 0.2367]], "relaxed_in": "r²SCAN", "starting_structure": "a calculated one from the Alexandria database"}, "ground_state": {"method": "r²SCAN", "program": "dft", "energy_above_hull_meV_per_atom": 51, "magnetic_order": "none"}, "notes_on_the_results": {"notes": ["By Löwdin's projections in the DFT code, Au's d orbitals hold 9.70 electrons, and dxy + dx²−y² − (dxz + dyz)/2 − dz² is −0.01, with z along the axis of Vzz. These counts move charge from anions to cations, so they compare only between sites with like neighbours, and to about 0.03 electron. A positive imbalance makes Vzz more positive, but uneven p orbitals, which aren't counted, often outweigh it.", "The gradient at Au is less sure than the known error says. Those of linear gold(I) were 11 to 38% too small, and those of square-planar gold(III) up to 1.9 mm/s off, most of all where the measured one is near zero.", "At Ca1, Ca2, Sn1 and Sn2, a coarser mesh of k-points may change the gradient by up to a quarter, or by 0.04 × 10²¹ V/m² where it is small."]}, "run_times": {"this_property": ["r²SCAN single point with electric field gradients (8 atoms, 1,944 k-points): 88 s on 4 vCPUs (Intel Xeon).", "r²SCAN single point with electric field gradients on a coarser k-mesh as a check (8 atoms, 900 k-points): 68 s on 4 vCPUs (Intel Xeon).", "r²SCAN single point (8 atoms, 392 k-points): 18 s on 4 vCPUs (AMD EPYC).", "Together these used 12 vCPU-minutes."]}}